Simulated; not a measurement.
{"formula": "Pb2UF8", "space_group": "I4/mmm", "property": "electric field gradients and quadrupole couplings", "method": {"name": "r²SCAN+U (U = 1 eV on uranium)", "program": "dft", "known_error": "In our tests on 74 crystals, none a known magnet or with a U, 83 quadrupole couplings lay typically 10% from the measured ones, but small ones can be far off, and in four salts with nearly degenerate d orbitals Fe's Mössbauer splittings were mostly 1.6 to 3 times too large."}, "notes": ["The gradients are for atoms at rest. Vzz is the tensor's principal value of largest size.", "Spin–orbit coupling is left out, which can move the gradients at and beside Pb and U. In our tests it moved some heavy elements' by next to nothing, and Bi's in Bi₂Se₃ by over half.", "We haven't compared a gradient at Pb with measurement, so the known error doesn't cover it.", "The gradients are those of the magnetic state, whose order, uneven filling of the orbitals or slight distortion can give a site a gradient or an asymmetry that the structure's symmetry forbids. Where it makes a site's atoms differ, the largest is given.", "The remaining notes are on the crystal's structure and ground state.", "The ground state's moments on uranium are the spins alone, without the orbital moments that spin–orbit coupling brings. The real moments on uranium, and their order, may be quite different, or they may vanish.", "Without spin–orbit coupling, the gap in r²SCAN+U of a compound of Pb, Bi or Po can be far wider than the real one, as it is in PbTe and Bi₂Te₃.", "With spin–orbit coupling a gap in r²SCAN+U is usually too narrow, so it needn't be nearer the real one than the gap without.", "r²SCAN+U can choose the wrong magnetic order, or give one to a crystal that really has none."], "caution": "The crystal's structure or ground state is in some doubt; see the notes after the results.", "values": {"sites": {"Pb": {"Vzz_1e21_V_per_m2": 3.12, "asymmetry": 0.13}, "U": {"Vzz_1e21_V_per_m2": null}, "F": {"Vzz_1e21_V_per_m2": -3.48, "asymmetry": 0.71, "Vzz_axis": "at 79° to its shortest bond (to U)"}}}, "structure": {"cell": {"a": 5.977, "c": 11.148}, "sites": [["Pb", "4d", 0, 0.5, 0.25], ["U", "2a", 0, 0, 0], ["F", "16m", 0.2183, 0.2183, 0.123]], "relaxed_in": "r²SCAN+U (U = 1 eV on uranium)", "starting_structure": "a calculated one, made by putting other elements into a structure from the Materials Project or the Crystallography Open Database and relaxing it with the learned potential PET-OMat"}, "ground_state": {"method": "r²SCAN+U", "program": "dft", "energy_above_hull_meV_per_atom": 60, "magnetic_order": "ferromagnetic", "kind_of_order_is_decided_in_this_method": false}, "notes_on_the_results": {"notes": ["In 10²¹ V/m², Vzz comes out as +12.5 (asymmetry 0.69) at U. That isn't given as a value, since the f shell may be partly filled, and this calculation can't be relied on for which of its orbitals are filled.", "By Löwdin's projections, F's p orbital along the axis of Vzz holds 1.91 electrons, and the two across it 1.84 each on average. These counts move charge from anions to cations, so they compare only between sites with like neighbours, and to about 0.03 electron. In our tests an imbalance of under 0.2 electron followed the gradient poorly.", "The remaining notes are on the crystal's structure and ground state.", "The crystal lies 60 meV per atom above another structure of this formula, one from Alexandria in space group C2/m.", "The magnetic order is undecided, since the lowest states are too close to rank with confidence.", "The gap depends on the order: in r²SCAN+U and on the same k-points, another state, with opposed spins and no net moment, has a gap that is 0.13 eV wider.", "An order of the f orbitals strains the crystal by up to 1.1% and shifts atoms by up to 0.03 Å, which is averaged out in the structure that is given.", "The electrons with a U may settle in several states, and this is the lowest that a search found in this cell. An order of f orbitals can distort a crystal far more here than it really does."]}, "run_times": {"this_property": ["r²SCAN+U single point with electric field gradients (11 atoms, 200 k-points, spin-polarised): 52 s on 4 vCPUs (Intel Xeon).", "r²SCAN+U single point (11 atoms, 200 k-points, spin-polarised): 69 s on 4 vCPUs (Intel Xeon).", "Together these used 8.1 vCPU-minutes."]}}